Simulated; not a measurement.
{"step": "SiI2CH3* → CH3* + SiI2*", "face": "tetragonal MoSi₂(110)", "about": "Part of a network of reactions for the thermal atomic layer deposition of MoSi2 on itself. The slab was cut from the crystal at rev-vdW-DF2's lattice (a = 3.215, c = 7.867 Å), and is 6.8 Å thick, with its lowest 50% of atoms held and Mo and Si outermost. In rev-vdW-DF2 its surface energy is 8% above that of the lowest face that was tried, (112), at chemical potentials midway between those of the film's equilibria with its two neighbouring solids. In rev-vdW-DF2's tests of this slab with Cl, CO and an adatom, a finer k-mesh than the energies' moved an energy of adsorption by up to 0.005 eV (0.2%), a wider cell (where the site was the same) by 0.007 eV (0.3%), and more held layers by 0.04 eV (2.1%), where the percentages are of those energies' mean size. The film is taken to be this form of the crystal, though it may grow in another, or be amorphous.", "method": "Plane-wave PAW DFT in our DFT code. rev-vdW-DF2 made the structures and vibrations, from starts that learned potentials proposed, and r²SCAN+rVV10, optB88-vdW and RPBE are single points on those structures. optB88-vdW is close kin to rev-vdW-DF2, so their agreement shows little, and RPBE has no dispersion, so it binds large fragments too weakly. A star marks what is adsorbed. Each fragment is alone in its cell on a clean face, where a film that grows is crowded and rough. Energies are electronic, with no zero-point energy unless they say so. The slab is Mo28Si56, with its lowest 42 atoms held, in a cell of 1.25 nm² by 25 Å, with a dipole correction. Its k-mesh is 2×2 shifted for structures and 3×3 for energies, which are extrapolated from a Gaussian smearing of 0.2 eV. Each energy had a search for lower electronic states. rev-vdW-DF2's also tested for a magnet, and the other methods have spin only where it found one. Wavenumbers are with the slab held still, so by the reduced mass the stretch of a bond to one of its atoms is too low, by up to about half where that atom is much the lighter. Reactants and products are each at their lowest found, and apart, from runs that aren't among those timed here. Atoms count as bonded within 1.22 times the sum of their covalent radii plus 0.1 Å, and hollows of different stacking aren't told apart.", "search": "The learned potential PET-MAD began 18 scans and 40 guesses with the bonds half made, and refined the lowest, which it also tried at 24 other places. Another learned potential climbed from 32 copies of the lowest tops. DFT tried 3 of the lowest paths, and a lower one may exist. Moves between sites and conformers are taken to be faster than the step. One calculator jumped between all these structures, which is the likely cause of any warning on its trajectory's energy.", "known_errors": ["Against 15 barriers of small molecules on Ru, Rh, Ir and NiAl, derived from measurements (three are those of functionals that match molecular beams, one of them RPBE), the mean absolute error was 0.41 eV (46% of the mean size) in rev-vdW-DF2, 0.50 (55%) in r²SCAN+rVV10, 0.35 (39%) in optB88-vdW and 0.16 (18%) in RPBE. On average rev-vdW-DF2 put the 7 from the gas 0.56 eV (77%) too low, the 5 splittings on the surface 0.29 eV (31%) too low and the 3 recombinations 0.28 eV (22%) too high. In rev-vdW-DF2, 29 differences between them of over 0.2 eV (0.87 on average) were 58% off, and 86% had the right sign. So rev-vdW-DF2 missed our pass mark (0.2 eV and 25%, with differences under 50% off and 85% right in sign). RPBE met it. Trends between faces are barely tested. No measured case had a halogen, a precursor or a large ligand, or was on Mo or a silicide.", "A random 162 steps were searched again on PET-MAD alone, about three times as hard and from another seed. In rev-vdW-DF2 its top was over 0.1 eV lower (about 14% of a typical barrier) in 24, and that much higher in 11. Only 10 of the lower ones were converged saddles that lead to the products, and those were at most 0.5 eV lower.", "As a test of the program alone, VASP made r²SCAN+rVV10 single points on the same structures for 1099 steps of smaller fragments without spin. Its barriers differed from our DFT code's by a mean 0.004 eV (0.6% of their mean size), and by at most 0.03."], "outcome": "The top is a saddle that was converged on DFT's forces, with a negative curvature along its mode. DFT relaxations from its two sides gave the structures before and after it. Those could stop at 0.05 eV/Å, so either may be a shelf and no true minimum.", "top_above_the_reactants_eV": {"rev-vdW-DF2": 2.02, "r²SCAN+rVV10": 2.12, "optB88-vdW": 1.98, "RPBE": 1.86, "range": "0.26 eV, 13% of their mean size (0.14 eV without RPBE)"}, "reaction_energy_eV": {"rev-vdW-DF2": 0.75, "r²SCAN+rVV10": 0.9, "optB88-vdW": 0.78, "RPBE": 0.98, "range": "0.23 eV, 27% of their mean size (0.15 eV without RPBE)", "signs": "agree"}, "rates": {"about": "By transition-state theory, at kT/h over the highest in free energy of the top and the two sides, with no tunnelling, diffusion or count of equivalent paths. Where two fragments meet, a constant is per site, and is to be multiplied by both coverages. The adsorbate's atoms vibrate harmonically on a rigid slab, with imaginary modes and those under 50 cm⁻¹ raised to that, which understates the entropy of what is loosely bound.", "°C": [200, 300, 400], "forward": {"rev-vdW-DF2_zero_point_change_to_the_top_eV": -0.05, "rev-vdW-DF2_prefactor_over_the_top_at_300_°C_per_s": "3.9e+12", "log10_rate_constant_per_s": {"rev-vdW-DF2": [-8.5, -4.8, -2.2], "r²SCAN+rVV10": [-9.5, -5.6, -2.9], "optB88-vdW": [-8.0, -4.4, -1.9], "RPBE": [-6.8, -3.4, -1.0], "range": [2.7, 2.2, 1.9], "range_without_RPBE": [1.5, 1.2, 1.0]}}, "backward": {"rev-vdW-DF2_zero_point_change_to_the_top_eV": -0.02, "rev-vdW-DF2_prefactor_over_the_top_at_300_°C_per_s": "9.8e+12", "log10_rate_constant_per_s": {"rev-vdW-DF2": [-0.4, 2.0, 3.6], "r²SCAN+rVV10": [0.2, 2.4, 4.0], "optB88-vdW": [0.3, 2.6, 4.2], "RPBE": [3.8, 5.4, 6.6], "range": [4.2, 3.4, 3.0], "range_without_RPBE": [0.7, 0.6, 0.6]}}}, "in_rev-vdW-DF2": {"apart": {"SiI2CH3*": "Si to 1 Mo and 1 Si; I to 1 Mo (×2)", "CH3*": "C to 1 Mo and 1 Si; H to 1 Mo", "SiI2*": "I to 1 Mo (×2); Si to 1 Mo and 1 Si"}, "along_the_path": {"before": {"eV_against_the_top_on_the_structures_mesh": -2.0, "parting_C1–Si5_Å": 1.89, "bonded": "Si to 1 Mo and 1 Si; I to 1 Mo (×2)"}, "top": {"eV_against_the_top_on_the_structures_mesh": 0.0, "parting_C1–Si5_Å": 2.27, "bonded": "C to 1 Si; Si to 1 Mo and 1 Si; I to 1 Mo"}, "after": {"eV_against_the_top_on_the_structures_mesh": -1.32, "parting_C1–Si5_Å": 3.67, "bonded": "C to 1 Si; Si to 1 Mo and 2 Si; I to 1 Mo (×2)"}}, "at_the_top": {"bonds_to_the_slab_Å": {"C1–Si(s)": [2.17], "Si5–Mo(s)": [2.37], "Si5–Si(s)": [2.79], "I6–Mo(s)": [2.92]}, "own_bonds_Å": {"C1–H2": 1.1, "C1–H3": 1.11, "C1–H4": 1.1, "C1–Si5": 2.27, "Si5–I6": 2.91, "Si5–I7": 2.52}, "bader_charge_e": -0.59, "bader_charges_e": {"C1": -0.69, "H2": 0.04, "H3": 0.04, "H4": 0.06, "Si5": 0.76, "I6": -0.36, "I7": -0.43}, "work_function_eV": {"clean": 4.45, "with_it": 4.61}, "d_band_centre_of_the_bonded_atoms_when_clean_eV": -0.11, "largest_move_of_a_slab_atom_Å": 0.51, "wavenumbers_cm-1": "309i 28 33 40 63 84 99 134 179 207 220 306 407 559 653 1187 1337 1383 2863 2925 3014", "structure_Å": "C1 0.00 0.00 2.68; H2 0.29 0.95 3.16; H3 0.16 -0.83 3.40; H4 -1.10 -0.02 2.58; Si5 2.05 -0.80 2.14; I6 1.63 -3.63 2.68; I7 3.07 -0.20 4.35; Si(s) 0.01 0.20 0.51; Mo(s) 2.64 -0.33 -0.12; Mo(s) 1.77 -4.68 -0.04"}}, "run_times": ["a search for a fragment's poses with the learned potential PET-MAD (91 atoms): 551 s on 16 vCPUs (Intel Xeon).", "a search for a step's saddles with the learned potential PET-MAD (91 atoms): 2,255 s on 16 vCPUs (Intel Xeon).", "rev-vdW-DF2 search for a saddle and its ends in our DFT code, with the learned potential PET-MAD choosing the steps, 2 runs (91 atoms): 687 to 3,782 s each on 16 vCPUs (AMD EPYC, Intel Xeon).", "rev-vdW-DF2 relaxation of a slab in our DFT code (84 atoms): 23 s on 16 vCPUs (AMD EPYC).", "rev-vdW-DF2 single point on a slab in our DFT code, with a search for lower electronic states, 3 runs (84 to 91 atoms): 23 to 313 s each on 16 vCPUs (AMD EPYC).", "r²SCAN+rVV10 single point on a slab in our DFT code, with a search for lower electronic states, 2 runs (84 to 91 atoms): 89 to 143 s each on 16 vCPUs (AMD EPYC).", "optB88-vdW single point on a slab in our DFT code, with a search for lower electronic states, 2 runs (84 to 91 atoms): 34 to 64 s each on 16 vCPUs (AMD EPYC).", "RPBE single point on a slab in our DFT code, with a search for lower electronic states, 2 runs (84 to 91 atoms): 37 to 51 s each on 16 vCPUs (AMD EPYC, Intel Xeon).", "searches for saddles and their ends with a learned potential, and not DFT (91 atoms): 18 s on one shared H100.", "rev-vdW-DF2 force constants of an adsorbate by finite differences in our DFT code, 2 runs (91 atoms): 272 to 277 s each on 16 vCPUs (AMD EPYC, Intel Xeon)."]}